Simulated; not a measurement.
{"formula": "KFe2Al3Si2O10(OH)2", "space_group": "P1", "property": "orbital make-up of the electronic states", "method": {"name": "r²SCAN+U (U = 2.5 eV on Fe), with Löwdin's projections of the states", "program": "our DFT code", "known_error": "In our tests on eleven compounds of Cr to Ni, VASP's U, which acts on other orbitals than our DFT code's, gave the d states 1 to 9 points more of the valence edge, in one made the lowest empty state another band's, and moved the d states' centre up by up to 0.4 eV and the anion's p down by up to 0.6 in the five where those were compared, while another choice of orbitals often changes a share by 10 to 60% of itself."}, "notes": ["Our DFT code projects the states on free atoms' orbitals, made orthogonal by Löwdin's method, and our own script averages over energy, so counts and shares are approximate.", "A shell's centre is the mean energy of the middle 80% of its filled states, over all its element's atoms, and its marks are the means around their 10% and 90% points. Its count includes its share of the bonds, so a formally empty shell has one too.", "What a shell has below the lowest energy that is counted, as in the 2s bands of N, O and F, is left out, so its count can be short.", "Energies are from the valence-band top, and states are counted down to −12 eV, or −17 for K 3p. A shell may have gaps between its marks, so its centre is a mean and needn't be a level. Weight in a distant band can pull a mark far out, and the centre too.", "The U lowers the filled states of the shell that it acts on and raises the empty ones, so these figures depend on its size.", "The shares of the highest filled and the lowest empty state are means over any states that are degenerate with them. Those within 0.3 eV can differ, since a flatter band nearby can outweigh that state.", "The rest of the states lies in shells that aren't named, such as most elements' outer s, or in no orbital, as between the atoms. At the lowest empty state it is so large that the named shells are a poor description. Most metals' empty p shells aren't projected on, so their neighbours' counts and shares take in part of that weight.", "The remaining notes are on the crystal's structure and ground state.", "In our tests on oxides, the gap in r²SCAN with a U missed measured ones by 0.5 eV on average, and was about as often too wide as too narrow.", "r²SCAN+U can choose the wrong magnetic order, or give one to a crystal that really has none."], "caution": "The crystal's structure or ground state is in some doubt; see the notes after the results.", "structure": {"cell": {"a": 5.332, "b": 5.353, "c": 10.301, "alpha": 95.74, "beta": 94.93, "gamma": 119.83}, "sites": [["K", "1a", 0.0051, -0.0028, 0.0002], ["Fe", "1a", 0.158, 0.832, 0.5018], ["Fe", "1a", 0.4923, 0.5047, 0.4992], ["Al", "1a", 0.2558, 0.5903, 0.7724], ["Al", "1a", 0.7361, 0.4061, 0.228], ["Al", "1a", 0.823, 0.1773, 0.4996], ["H", "1a", 0.0543, 0.0889, 0.3055], ["H", "1a", 0.8942, 0.9546, 0.6938], ["Si", "1a", 0.4108, 0.7529, 0.2268], ["Si", "1a", 0.5986, 0.2601, 0.7741], ["O", "1a", 0.0698, 0.6479, 0.1819], ["O", "1a", 0.0883, 0.1243, 0.4005], ["O", "1a", 0.169, 0.5092, 0.5975], ["O", "1a", 0.3746, 0.9582, 0.822], ["O", "1a", 0.4715, 0.4931, 0.1787], ["O", "1a", 0.4902, 0.838, 0.3911], ["O", "1a", 0.528, 0.5131, 0.8213], ["O", "1a", 0.5607, 0.2033, 0.6097], ["O", "1a", 0.6199, 0.0426, 0.1659], ["O", "1a", 0.7798, 0.4348, 0.4023], ["O", "1a", 0.858, 0.9103, 0.5989], ["O", "1a", 0.9341, 0.3626, 0.8322]], "relaxed_in": "r²SCAN+U (U = 2.5 eV on Fe)", "starting_structure": "a calculated one from the Materials Project"}, "values": {"filled_shells": {"K 3p": {"electrons_per_atom": 6.0, "centre_eV": -12.83, "lower_mark_eV": -12.9, "upper_mark_eV": -12.8}, "Fe 3d": {"electrons_per_atom": 6.2, "centre_eV": -3.14, "lower_mark_eV": -6.1, "upper_mark_eV": -0.2}, "Al 3p": {"electrons_per_atom": 0.7, "centre_eV": -5.6, "lower_mark_eV": -7.9, "upper_mark_eV": -3.4}, "H 1s": {"electrons_per_atom": 0.3, "centre_eV": -8.04, "lower_mark_eV": -9.2, "upper_mark_eV": -5.0}, "Si 3p": {"electrons_per_atom": 0.9, "centre_eV": -5.88, "lower_mark_eV": -7.1, "upper_mark_eV": -3.7}, "O 2p": {"electrons_per_atom": 5.2, "centre_eV": -4.45, "lower_mark_eV": -7.5, "upper_mark_eV": -2.5}}, "shares_within_0.3_eV_of_the_valence_band_top_percent": {"Fe 3d": 94, "O 2p": 5, "the rest": 1}, "shares_within_0.3_eV_of_the_conduction_band_bottom_percent": {"Fe 3d": 89, "O 2p": 3, "H 1s": 1, "the rest": 6}, "shares_of_the_highest_filled_state_percent": {"Fe 3d": 93, "O 2p": 5, "the rest": 1}, "shares_of_the_lowest_empty_state_percent": {"Fe 3d": 7, "H 1s": 7, "O 2p": 1, "the rest": 84}}, "ground_state": {"method": "r²SCAN+U", "program": "our DFT code", "energy_above_hull_meV_per_atom": 0, "magnetic_order": "antiferromagnetic"}, "notes_on_the_results": {"notes": ["The highest energy at which K 3p holds most of the states is −12.79 eV, and the next band begins 3.50 eV above that.", "The remaining notes are on the crystal's structure and ground state.", "The electrons with a U may settle in several states, and this is the lowest that a search found in this cell."]}, "run_times": {"this_property": ["Our DFT code, r²SCAN+U single point with density of states (44 atoms, 45 k-points, 396-point k-mesh for the density of states, spin-polarised): 14 min on 16 vCPUs (Intel Xeon)."]}}